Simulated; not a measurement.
{"formula": "InAlSe3", "space_group": "Cmc2_1", "property": "band gap", "method": {"name": "HSE06, without phonons or spin–orbit coupling, but for the values that name the coupling", "program": "dft", "known_error": "In our tests on 150 semiconductors to which it gave 1 to 4 eV, HSE06 missed the measured gap by 0.3 eV on average, and was up to about 1 eV too narrow in ionic ones."}, "notes": ["HSE06's band edges were sought on its k-mesh, at points where the ground state's bands lie at or near their edges, and where its own levels pointed to a narrower gap. So a place that symmetry doesn't fix is usually taken from those bands, and is only rough.", "In our tests on 16 gaps under 4 eV, HSE06 with the coupling was 0.2 eV narrower than measured on average, and it can be 1 eV narrower in an ionic crystal.", "Coordinates of k are in the reciprocal axes of the conventional cell."], "structure": {"cell": {"a": 3.927, "b": 20.327, "c": 6.438}, "sites": [["In", "4a", 0, 0.1652, 0], ["Al", "4a", 0, 0.3828, 0.0633], ["Se", "4a", 0, 0.0638, 0.7053], ["Se", "4a", 0, 0.2784, 0.2465], ["Se", "4a", 0, 0.3973, 0.6995]], "relaxed_in": "r²SCAN+rVV10", "starting_structure": "a calculated one from the Alexandria database"}, "values": {"band_gap_eV": 2.0, "gap_type": "indirect", "valence_top_at": "near k = (0.13, 0.38, 0)", "conduction_bottom_at": "Γ", "least_direct_gap_eV": 2.09, "least_direct_gap_at": "Γ", "band_gap_with_spin_orbit_eV": 1.95}, "ground_state": {"method": "r²SCAN+rVV10", "program": "dft", "energy_above_hull_meV_per_atom": 8, "band_gap_eV": 1.61, "magnetic_order": "none"}, "notes_on_the_results": {"notes": ["At their nearest, the two edges' k-points lie 0.24 Å⁻¹ apart.", "The gap with spin–orbit coupling is HSE06's, less the 0.05 eV that the coupling takes from the gap in r²SCAN on this structure.", "The remaining notes are on the crystal's structure and ground state.", "The crystal lies 8 meV per atom above another structure of this formula, one from the Materials Project in space group P6_1."]}, "run_times": {"this_property": ["HSE06 single point with band energies (10 atoms, 36 k-points, bands at 7 k-points): 39 s on 16 vCPUs (AMD EPYC).", "r²SCAN single point, 2 runs (10 atoms): 11 s (36 k-points) and 26 s (144 k-points) on 4 vCPUs (AMD EPYC).", "r²SCAN single point with band energies, 2 runs (10 atoms, 36 k-points): 15 s (bands at 14 k-points) and 29 s (bands at 63 k-points) on 4 vCPUs (AMD EPYC).", "r²SCAN+SOC single point with band energies (10 atoms, 36 k-points, with a search for the band edges over many further k-points): 49 s on 16 vCPUs (AMD EPYC).", "Together these used 29 vCPU-minutes.", "Of these, the runs added for a study of the band edges with spin–orbit coupling (methods run: r²SCAN, r²SCAN+SOC) used 18 vCPU-minutes.", "A calculation may also rest on runs that weren't added for it."]}}